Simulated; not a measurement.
{"formula": "Mg2FeRuO6", "space_group": "R3", "property": "phonon spectrum", "method": {"name": "harmonic phonons by finite displacements in r²SCAN+U", "program": "The DFT code for the forces and phonopy 4.13 for the dynamical matrices, with our own scripts for the force constants, their interpolation and the sums", "known_error": "In our tests of r²SCAN on magnetic insulators, mostly with a U, the highest optical frequency at Γ, without any longitudinal shift, was typically 1% from the measured one and at worst 35% (17 crystals), and the entropy, which lacks the spins' part, up to 22% too low (4). Those tests had phonopy's usual interpolation, and not this one, which hasn't been tested against measurement. It's least sure for the softest sound waves, which it can make too stiff or too soft, and so for the displacements, above all in layers, chains or molecules."}, "notes": ["The force constants are from frozen waves at 4 distinct wavevectors, on a superlattice that is at least 10 Å across.", "The LO–TO splitting is from Born charges and ε∞ found by perturbation theory with PBEsol+U, on the crystal as relaxed in PBEsol+U, with a U of 3.5 eV on Fe and 3.5 eV on Ru, so the longitudinal modes and the highest frequency are less sure than the rest.", "The optical frequencies at Γ are without the shift of the longitudinal modes.", "The sums over the modes are given whether or not the crystal survives to each temperature, and leave out anharmonicity, thermal expansion and the spins' part.", "The forces are those of its calculated ferrimagnetic order at 0 K.", "An instability between the calculated wavevectors could be missed, as could a weak one to a uniform strain.", "The Debye temperature is that of a Debye spectrum with the same mean frequency, and can lie far from the usual one, which rests on the sound waves.", "Wavevectors q are in the reciprocal axes of the conventional cell.", "The remaining notes are on the crystal's structure and ground state.", "r²SCAN+U can choose the wrong magnetic order, or give one to a crystal that really has none."], "caution": "The crystal's structure or ground state is in some doubt; see the notes after the results.", "structure": {"cell": {"a": 5.091, "c": 13.684}, "sites": [["Mg", "3a", 0, 0, 0], ["Mg", "3a", 0, 0, 0.4977], ["Fe", "3a", 0, 0, 0.2115], ["Ru", "3a", 0, 0, 0.7031], ["O", "9b", 0.0395, 0.3448, 0.772], ["O", "9b", 0.0416, 0.6826, 0.2743]], "relaxed_in": "r²SCAN+U (U = 2.5 eV on Fe)", "starting_structure": "a calculated one from the Alexandria database"}, "values": {"has_imaginary_modes": false, "highest_frequency_cm-1": 726, "optical_frequencies_at_gamma_cm-1": [213, 237, 237, 268, 285, 285, 294, 294, 309, 328, 328, 374, 374, 391, 422, 437, 437, 456, 480, 480, 526, 562, 569, 569, 609, 609, 715], "highest_longitudinal_frequency_at_gamma_cm-1": 716, "frequencies_at_zone_boundary_cm-1": {"q = (0, 0, 3/2)": [131, 131, 174, 174, 194, 209, 271, 288, 288, 315, 315, 315, 358, 358, 378, 378, 386, 416, 425, 425, 479, 479, 489, 535, 562, 562, 611, 611, 708, 726], "q = (0, 1/2, 1)": [137, 149, 176, 183, 192, 229, 243, 258, 273, 287, 313, 313, 344, 351, 371, 379, 397, 409, 420, 444, 479, 492, 516, 525, 559, 568, 594, 631, 695, 708], "q = (1/2, 0, 1/2)": [140, 141, 159, 167, 202, 205, 274, 287, 290, 298, 313, 325, 339, 343, 352, 375, 399, 414, 421, 439, 463, 488, 502, 531, 549, 585, 588, 630, 716, 720]}, "dispersion_cm-1": {"(ζ, 0, 0)": {"ζ = 0": [0, 0, 0, 213, 237, 257, 268, 285, 287, 294, 305, 309, 328, 333, 374, 379, 391, 422, 437, 455, 456, 480, 526, 542, 562, 569, 589, 609, 703, 715], "ζ = 3/4*": [116, 125, 177, 189, 199, 214, 266, 278, 281, 299, 312, 330, 339, 357, 366, 375, 398, 415, 425, 446, 468, 486, 507, 527, 559, 566, 596, 621, 706, 718], "ζ = 3/2": [137, 149, 176, 183, 192, 229, 243, 258, 273, 287, 313, 313, 344, 351, 371, 379, 397, 409, 420, 444, 479, 492, 516, 525, 559, 568, 594, 631, 695, 708]}, "(ζ, ζ, 0)": {"ζ = 0": [0, 0, 0, 213, 237, 257, 268, 285, 287, 294, 305, 309, 328, 333, 374, 379, 391, 422, 437, 455, 456, 480, 526, 542, 562, 569, 589, 609, 703, 715], "ζ = 1/3*": [146, 157, 162, 176, 184, 204, 250, 271, 287, 296, 319, 330, 345, 354, 363, 377, 398, 410, 419, 436, 468, 495, 507, 527, 553, 570, 593, 637, 704, 712], "ζ = 1/2": [137, 149, 176, 183, 192, 229, 243, 258, 273, 287, 313, 313, 344, 351, 371, 379, 397, 409, 420, 444, 479, 492, 516, 525, 559, 568, 594, 631, 695, 708]}, "(0, 0, ζ)": {"ζ = 0": [0, 0, 0, 218, 237, 237, 282, 285, 285, 294, 294, 328, 328, 371, 374, 374, 392, 422, 437, 437, 471, 480, 480, 528, 569, 569, 609, 609, 692, 716], "ζ = 3/4*": [73, 79, 133, 206, 212, 222, 269, 277, 289, 306, 316, 339, 339, 353, 377, 378, 387, 421, 432, 435, 478, 478, 479, 531, 563, 568, 607, 614, 699, 722], "ζ = 3/2": [131, 131, 174, 174, 194, 209, 271, 288, 288, 315, 315, 315, 358, 358, 378, 378, 386, 416, 425, 425, 479, 479, 489, 535, 562, 562, 611, 611, 708, 726]}}, "density_of_states": {"bin_width_cm-1": 40, "percent_of_modes": [0, 1, 2, 5, 8, 5, 6, 11, 9, 10, 7, 6, 7, 6, 7, 4, 0, 6, 0]}, "mean_frequency_cm-1": 388, "mean_frequency_by_element_cm-1": {"Mg": 329, "Fe": 243, "Ru": 264, "O": 452}, "debye_temperature_of_the_mean_frequency_K": 744, "widest_gap_cm-1": 55, "branch_groups": [{"branches": 24, "range_cm-1": [0, 542], "kinetic_energy_percent": {"O": 52, "Mg": 24, "Fe": 12, "Ru": 11}}, {"branches": 4, "range_cm-1": [549, 637], "kinetic_energy_percent": {"O": 91}}, {"branches": 2, "range_cm-1": [692, 726], "kinetic_energy_percent": {"O": 92}}], "zero_point_energy_meV_per_atom": 72.1, "vibrational_free_energy_meV_per_atom": {"50 K": 72, "100 K": 71, "200 K": 66, "298 K": 53, "600 K": -21, "1000 K": -173}, "vibrational_entropy_J_per_K_mol_atoms": {"50 K": 0.4, "100 K": 2.5, "200 K": 9.1, "298 K": 15.6, "600 K": 30.3, "1000 K": 42.4}, "isochoric_heat_capacity_J_per_K_mol_atoms": {"50 K": 1.2, "100 K": 5.5, "200 K": 13.9, "298 K": 18.5, "600 K": 23.0, "1000 K": 24.2}, "isochoric_specific_heat_at_298_K_J_per_g_K": 0.613, "mean_on_site_force_constant_N_per_m": {"Mg": 171, "Fe": 235, "Ru": 561, "O": 214}, "rms_displacement_along_one_axis_at_298_K_Å": {"Mg": 0.071, "Fe": 0.063, "Ru": 0.052, "O": 0.07}, "rms_displacement_along_one_axis_at_0_K_Å": {"Mg": 0.049, "Fe": 0.038, "Ru": 0.029, "O": 0.052}, "rms_displacement_by_axis_at_298_K_Å": {"Mg": {"c": 0.073, "perpendicular to c": 0.069}, "Fe": {"c": 0.064, "perpendicular to c": 0.063}, "Ru": {"c": 0.052, "perpendicular to c": 0.052}, "O": {"c": 0.073, "perpendicular to c": 0.069}}}, "ground_state": {"method": "r²SCAN+U", "program": "dft", "energy_above_hull_meV_per_atom": 6, "magnetic_order": "ferrimagnetic"}, "notes_on_the_results": {"notes": ["For the interpolation, each force constant, apart from the dipoles' part, which is summed by Ewald's method, is shared among its pair's periodic images, with weights that fall as the seventh power of their distance, and the shares are then adjusted to meet Born and Huang's conditions of rotational invariance and zero stress. That leaves the modes at the superlattice's own wavevectors as they were calculated.", "The zone's boundary is listed only where a wave doubles the cell. The softest mode there has 46% of its kinetic energy on Ru, 29% on O, 13% on Mg and 12% on Fe, and moves the atoms mostly perpendicular to c.", "The dispersion's lines are in the reciprocal axes of the conventional cell, and run from Γ up to the wave that doubles the primitive cell. A point with * is interpolated, which is least sure for the lowest branches, and can make a real mode imaginary, or an imaginary one real. At ζ = 0 the longitudinal modes have their shift for that direction.", "The remaining notes are on the crystal's structure and ground state.", "The crystal has moments on Ru, which has no U, and in our tests on such compounds the gap in r²SCAN+U was typically a third of HSE06's.", "The ground state leaves out spin–orbit coupling, which is strong on Ru, and can change or remove the moments, and with them the order and any gap."]}, "run_times": {"this_property": ["r²SCAN+U single point (10 atoms, 6×6×6 k-mesh, spin-polarised): 22 s on 4 vCPUs (AMD EPYC).", "r²SCAN+U single point, 92 runs (spin-polarised): from 10 s (10 atoms, 6×6×6 k-mesh) to 53 s (20 atoms, 108 k-points) on 16 vCPUs, summing to 32 min.", "PBEsol+U single point, 2 runs (10 atoms, spin-polarised): 11 s (98 k-points) and 23 s (432 k-points) on 4 vCPUs (AMD EPYC).", "PBEsol+U relaxation (10 atoms, 98 k-points, spin-polarised, 6 steps): 16 s on 4 vCPUs (AMD EPYC).", "PBEsol+U single point with band energies (10 atoms, 432 k-points, bands at 93 k-points, spin-polarised): 9 s on 16 vCPUs (AMD EPYC).", "PBEsol+U single point with band energies, 2 runs (10 atoms, 432 k-points, spin-polarised): 20 s (bands at 7 k-points) and 21 s (bands at 21 k-points) on 4 vCPUs (AMD EPYC).", "PBEsol+U DFPT permittivity and Born charges with their ground state (10 atoms, 6×6×6 k-mesh, further k-points of its own for the field's response, spin-polarised): 21 s on 16 vCPUs (AMD EPYC).", "phonopy, phonon spectrum and thermal properties from given force constants (10 atoms): 6 s on 4 vCPUs (AMD EPYC).", "phonopy, phonon spectrum and thermal properties from given force constants (10 atoms): 45 s on 1 vCPU (Intel Xeon).", "phonopy, phonon density of states from given force constants (10 atoms): 21 s on 1 vCPU (Intel Xeon).", "phonopy, phonon dispersion from given force constants (10 atoms): 1 s on 1 vCPU (Intel Xeon).", "Together these used 8.8 vCPU-hours."]}}